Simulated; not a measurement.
{"formula": "RbTi2(PO4)3", "space_group": "R-3c", "property": "relaxed structure and ground state", "method": {"name": "optB88-vdW", "program": "VASP 6.6.1", "in_general": "The crystal is relaxed with density functional theory in VASP, a plane-wave PAW code, using optB88-vdW, a nonlocal van der Waals functional, with spin. DFT starts from a learned potential's guess (PET-MAD or PET-OMat) where that lies near the starting structure, and from the starting structure too where the guess goes far. A few collinear magnetic orders are tried wherever a moment survives, and the relaxation keeps the starting symmetry unless such an order lowers it. All this is at 0 K, for perfectly ordered crystals, without zero-point energy, spin–orbit coupling or a Hubbard U. VASP gives the energies, forces and stresses, and our own optimiser moves the atoms and the cell, with the stress corrected for the finite cutoff."}, "values": {"volume_Å3_per_atom": 13.34, "density_g_per_cm3": 3.22, "formation_energy_eV_per_atom": -2.737, "band_gap_eV": 2.77, "least_direct_gap_eV": 2.79, "magnetic_order": "none"}, "structure": {"cell": {"a": 8.36, "c": 23.803}, "sites": [["Rb", "6b", 0, 0, 0], ["Ti", "12c", 0, 0, 0.1511], ["P", "18e", 0.2786, 0, 0.25], ["O", "36f", 0.032, 0.2011, 0.8978], ["O", "36f", 0.0681, 0.2131, 0.1995]], "relaxed_in": "optB88-vdW", "starting_structure": "a measured one from the Crystallography Open Database", "before_relaxation": {"space_group": "R-3c", "cell": {"a": 8.29, "c": 23.53}, "sites": [["Rb", "6b", 0, 0, 0], ["Ti", "12c", 0, 0, 0.1514], ["P", "18e", 0.2804, 0, 0.25], ["O", "36f", 0.0304, 0.2008, 0.8982], ["O", "36f", 0.0657, 0.2126, 0.1993]]}}, "measured": ["Measured at 295 K: a = 8.290 Å and c = 23.530 Å (Duhlev, Acta Crystallographica C, 1994; COD 2010095). The relaxed volume is 2.9% larger. In the measured cell, the relaxed fractional coordinates put every atom within 0.02 Å of its measured place."], "notes_on_the_results": {"notes": ["Relaxed RbTi₂(PO₄)₃: space group R-3c, 36 atoms in the primitive cell, 13.34 Å³ per atom, 3.22 g/cm³", "Neighbours: Rb has 12 O (6 at 2.89 and 6 at 3.39 Å) [6 more O at 4.03 Å]. Ti has 6 O at 1.95 Å [TiO₆ octahedron, angles 86 to 97°]. P has 4 O at 1.54 Å. O1 has 1 P at 1.54 Å, 1 Ti at 1.95 Å (P–O–Ti 160°) and 1 Rb at 2.89 Å. O2 has 1 P at 1.54 Å, 1 Ti at 1.95 Å (P–O–Ti 142°) and 1 Rb at 3.39 Å. The shortest Rb–Ti distance is 3.60 Å and Rb–P 3.63 Å.", "Formation energy: −2.737 eV per atom, from bcc Rb (space group Im-3m), hcp Ti (space group P6_3/mmc), black P (space group Cmce; measured enthalpies usually start from red P or else from white P, which lies higher) and O₂ molecules.", "Magnetism: no moments survive from a start with parallel spins.", "Band gap (optB88-vdW): 2.77 eV, indirect, from Γ to a point near k = (0, 0, 0.86). At their nearest, the two edges' k-points lie 0.23 Å⁻¹ apart. The least direct gap is 2.79 eV, at a point near k = (0, 0, 0.6). Here k is in the reciprocal axes of the conventional cell."]}, "run_times": {"this_calculation": ["The learned potential PET-MAD, first guess at the structure, which DFT may not use (36 atoms): 12 s on 4 vCPUs (Intel Xeon).", "VASP, optB88-vdW single point, 2 runs (36 atoms): 2.1 min (16 k-points, spin-polarised, light settings) and 3.7 min (50 k-points) on 32 vCPUs.", "The learned potential PET-OMat, finite-difference Hessian to precondition DFT's relaxation (36 atoms): 13 s on 4 vCPUs (AMD EPYC).", "VASP, optB88-vdW relaxation (36 atoms, 16 k-points, 3 steps): 4.2 min on 32 vCPUs (Intel Xeon).", "VASP, optB88-vdW single point with band energies (36 atoms, 25 k-points, bands at 53 k-points): 12 min on 32 vCPUs (AMD EPYC).", "Together these used 12 vCPU-hours."]}}